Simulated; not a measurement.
{"formula": "Ba2Ca3Sb4", "space_group": "P2_1/c", "property": "band gap under pressure", "method": {"name": "r²SCAN+rVV10, from cells of slightly less and more volume with the shape and atoms relaxed, at 0 K", "program": "dft", "known_error": "In our tests of r²SCAN on nine mostly stiff crystals without moments, the gap's dE/d ln V was on average 1.0 eV from the measured one and its dE/dP 7 meV per GPa, though a soft crystal's error per GPa can be many times that."}, "notes": ["The slopes leave out spin–orbit coupling, which can change them.", "The remaining notes are on the crystal's structure and ground state.", "Without spin–orbit coupling, a narrow gap in r²SCAN+rVV10 of a compound of Sb, Te, Hg or Tl can be too wide as well as too narrow."], "values": {"gap_slope_with_pressure_meV_per_GPa": null, "gap_slope_with_log_volume_eV": null, "least_direct_gap_slope_with_log_volume_eV": 2.67, "hydrostatic_bulk_modulus_GPa": 35.9}, "structure": {"cell": {"a": 8.249, "b": 9.085, "c": 8.543, "beta": 108.26}, "sites": [["Ba", "4e", 0.3043, 0.1751, 0.4438], ["Ca", "2a", 0, 0, 0], ["Ca", "4e", 0.2321, 0.6434, 0.2156], ["Sb", "4e", 0.0118, 0.6487, 0.8397], ["Sb", "4e", 0.4176, 0.5378, 0.6259]], "relaxed_in": "r²SCAN+rVV10", "starting_structure": "a guess, made by putting other elements into another crystal's structure, and relaxing or resizing it with learned potentials"}, "ground_state": {"method": "r²SCAN+rVV10", "program": "dft", "energy_above_hull_meV_per_atom": 0, "band_gap_eV": 0.73, "band_gap_with_spin_orbit_eV": 0.63, "magnetic_order": "none"}, "notes_on_the_results": {"notes": ["With 2% less and more volume (steps of 0.02 in ln V), and the shape and atoms relaxed, the pressure changes by +0.75 and −0.69 GPa, which is a bulk modulus of 35.9 GPa. Each 1% of volume changes a by 0.29%, b by 0.39% and c by 0.33%, and the angles too.", "The r²SCAN+rVV10 gap changes by −52 meV when squeezed and by +43 meV when stretched. Those make no single slope, as the top of the valence bands moves to another k-point when squeezed. The squeezed side alone gives a dE/d ln V of 2.62 eV and the stretched side 2.13, and neither counts as a result.", "The least direct gap changes by −54 meV when squeezed and by +53 meV when stretched, so its dE/d ln V is 2.67 eV and its dE/dP is −74.4 meV per GPa."]}, "run_times": {"this_property": ["r²SCAN+rVV10 relaxation in a fixed cell, 7 runs (18 atoms, 60 k-points): from 18 s (1 step) to 43 s (5 steps) on 16 vCPUs (AMD EPYC), summing to 3.9 min.", "r²SCAN+rVV10 single point with band energies, 3 runs (18 atoms, 40 k-points, bands at 48 k-points): 20 to 24 s each on 16 vCPUs (AMD EPYC), summing to 66 s.", "Together these used 80 vCPU-minutes."]}}